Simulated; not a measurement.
{"formula": "MoRuP2", "space_group": "P6_3/mmc", "property": "orbital make-up of the electronic states", "method": {"name": "r²SCAN, with Löwdin's projections of the states", "program": "our DFT code", "known_error": "In our tests on 61 crystals, our DFT code and VASP agreed within 0.05 eV on a centre and 1 point on a share nine times in ten, but another choice of orbitals often changes a share by 10 to 60% of itself, and typically moves a centre by 0.1 eV, or by 0.3 for an early metal's d and 0.7 for a metal's p."}, "notes": ["Our DFT code projects the states on free atoms' orbitals, made orthogonal by Löwdin's method, and our own script averages over energy, so counts and shares are approximate.", "A shell's centre is the mean energy of the middle 80% of its filled states, over all its element's atoms, and its marks are the means around their 10% and 90% points. Its count includes its share of the bonds, so a formally empty shell has one too.", "Energies are from the Fermi level, and states are counted down to −12 eV, or −17 for Mo 4d and P 3p. A shell may have gaps between its marks, so its centre is a mean and needn't be a level. Weight in a distant band can pull a mark far out, and the centre too.", "Densities of states are of both spins, and are converged to about 5%, except beside narrow peaks and in dips. Those at the Fermi level are averaged over about 0.1 eV, so beside a steep edge they take in its tail.", "The rest of the states lies in shells that aren't named, such as most elements' outer s, or in no orbital, as between the atoms. Most metals' empty p shells aren't projected on, so their neighbours' counts and shares take in part of that weight."], "values": {"filled_shells": {"Mo 4d": {"electrons_per_atom": 5.5, "centre_eV": -3.31, "lower_mark_eV": -7.9, "upper_mark_eV": -0.9}, "Ru 4d": {"electrons_per_atom": 7.4, "centre_eV": -3.06, "lower_mark_eV": -6.3, "upper_mark_eV": -0.5}, "P 3p": {"electrons_per_atom": 3.4, "centre_eV": -4.94, "lower_mark_eV": -6.9, "upper_mark_eV": -2.2}}, "states_at_the_fermi_level_per_eV_per_atom": 0.4, "mean_states_per_eV_per_atom_in_ranges_from_the_fermi_level": {"−1.5 to 0 eV": 0.58, "−0.3 to 0 eV": 0.58, "0 to 0.3 eV": 0.34, "0 to 1.5 eV": 0.45}, "shares_at_the_fermi_level_percent": {"Ru 4d": 61, "P 3p": 17, "Mo 4d": 16, "the rest": 7}, "states_at_the_fermi_level_per_eV_per_atom_of_its_element": {"Mo 4d": 0.25, "Ru 4d": 0.97, "P 3p": 0.13}}, "structure": {"cell": {"a": 3.34, "c": 11.811}, "sites": [["Mo", "2b", 0, 0, 0.25], ["Ru", "2a", 0, 0, 0], ["P", "4f", "1/3", "2/3", 0.1211]], "relaxed_in": "r²SCAN", "starting_structure": "a calculated one from the Alexandria database"}, "ground_state": {"method": "r²SCAN", "program": "our DFT code", "energy_above_hull_meV_per_atom": 95, "magnetic_order": "none"}, "notes_on_the_results": {"notes": ["Within 1.5 eV of the Fermi level the density of states, per eV and atom and averaged over about 0.1 eV, is highest (0.75) at −0.30 eV. It stays above half of that from −2.88 to +0.03 eV, which reaches beyond those 1.5 eV. Within 1.5 eV of the Fermi level it is lowest (0.33) at +0.20 eV."]}, "run_times": {"this_property": ["Our DFT code, r²SCAN single point with density of states (8 atoms, 432 k-points, 3,174-point k-mesh for the density of states): 19 s on 4 vCPUs (AMD EPYC)."]}}